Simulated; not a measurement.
{"formula": "Bi2WO4(TeO3)2", "space_group": "C2/c", "property": "relaxed structure and formation energy", "method": {"name": "r²SCAN+rVV10", "program": "dft", "known_error": "On layered crystals in our tests, it missed measured formation enthalpies by 0.08 eV per atom and volumes by 1.9% on average. Its competing phases and elements may have used any of our builds. Put on one zero, their energies agreed within 0.13 meV per atom in nine of ten, but about one magnetic run in fifty ended in another state."}, "notes": ["A learned potential took the relaxation's first steps, and DFT finished it. No distortion of lower symmetry was looked for, except any that an order of spins or orbitals brings, so the crystal may be unstable against one.", "The values with spin–orbit coupling rest on a further run, with no atom moved. All the others leave it out. In our tests on four compounds of Pb, formation energies lay 0.12 eV per atom below measured enthalpies on average without the coupling, and 0.03 below with it.", "The hull is built from a list of measured and predicted phases of these elements, in the same method. Most of those were relaxed by a learned potential and then loosely by DFT, which in a few left the potential's cell as it was.", "In our tests the cohesive energies of 22 transition metals missed by 0.4 eV per atom on average, and a compound carries its elements' errors in proportion.", "Without spin–orbit coupling, which lowers free atoms of Tl, Pb, Bi and Po, the cohesive energy is too high.", "A label such as O1 counts that element's sites, in the structure's order.", "Our list of phases has no other structure of this formula, so none was compared.", "Without spin–orbit coupling, a wide gap in r²SCAN+rVV10 of an oxide of Bi is typically within about 10% of the measured edge of absorption.", "With spin–orbit coupling a gap in r²SCAN+rVV10 is usually too narrow, so it needn't be nearer the real one than the gap without."], "caution": "Some of these results are doubtful; see the notes after them.", "values": {"formation_energy_eV_per_atom": -1.6, "energy_above_hull_meV_per_atom": 0, "cohesive_energy_eV_per_atom": 4.73, "band_gap_eV": 3.12, "gap_is_direct": false, "least_direct_gap_eV": 3.26, "density_g_per_cm3": 7.93, "volume_Å3_per_atom": 14.19, "magnetic_order": "none", "formation_energy_with_spin_orbit_eV_per_atom": -1.519, "band_gap_with_spin_orbit_eV": 2.85, "least_direct_gap_with_spin_orbit_eV": 3.0, "dimensions_of_bonding": 2, "is_polar": false, "nearest_neighbours_Å": {"W–O": 1.77, "Te–O": 1.89, "Bi–O": 2.25}, "neighbours": {"Bi": "7 O at 2.25 to 2.75 Å [1 more O at 3.16 Å]", "W": "6 O (2 at 1.77, 2 at 1.90 and 2 at 2.19 Å) [WO₆ octahedron, uneven bonds, angles 77 to 103°]", "Te": "3 O (1 at 1.89, 1 at 1.90 and 1 at 1.91 Å) [TeO₃ trigonal pyramid]", "O1": "1 W at 1.90 Å and 2 Bi at 2.25 and 2.34 Å", "O2": "1 Te at 1.91 Å and 2 Bi at 2.27 and 2.42 Å", "O3": "1 W at 1.77 Å", "O4": "1 Te at 1.89 Å, 1 W at 2.19 Å (Te–O–W 131°) and 1 Bi at 2.56 Å", "O5": "1 Te at 1.90 Å and 2 Bi at 2.40 and 2.75 Å"}, "shortest_distances_of_other_pairs_Å": {"Bi–W": 3.66, "Bi–Bi": 3.73}, "lowest_mixture_of_other_formulas": [{"formula": "Bi2WO6", "space_group": "Pca2_1", "share_of_atoms": 0.6, "formation_energy_eV_per_atom": -1.902, "structure_is_from": "the Materials Project"}, {"formula": "TeO2", "space_group": "P4_32_12", "share_of_atoms": 0.4, "formation_energy_eV_per_atom": -1.121, "structure_is_from": "the Materials Project"}], "energy_above_that_mixture_meV_per_atom": -10}, "structure": {"cell": {"a": 12.478, "b": 5.584, "c": 12.224, "beta": 91.19}, "sites": [["Bi", "8f", 0.0921, 0.2443, 0.0463], ["W", "4e", 0, 0.8142, 0.25], ["Te", "8f", 0.1928, 0.2682, 0.3581], ["O", "8f", 0.0021, 0.0961, 0.8998], ["O", "8f", 0.0761, 0.3942, 0.4383], ["O", "8f", 0.1101, 0.3849, 0.7409], ["O", "8f", 0.1156, 0.1096, 0.2453], ["O", "8f", 0.2186, -0.0024, 0.4499]], "relaxed_in": "r²SCAN+rVV10", "before_relaxation": {"source": "a calculated one from the Materials Project", "space_group": "C2/c", "cell": {"a": 12.686, "b": 5.708, "c": 12.481, "beta": 91.24}, "sites": [["Bi", "8f", 0.091, 0.2419, 0.0433], ["W", "4e", 0, 0.8235, 0.25], ["Te", "8f", 0.1907, 0.2669, 0.3591], ["O", "8f", 0.0008, 0.0925, 0.901], ["O", "8f", 0.0752, 0.3958, 0.4386], ["O", "8f", 0.1109, 0.3765, 0.744], ["O", "8f", 0.1148, 0.1128, 0.2448], ["O", "8f", 0.2171, 0.0003, 0.4512]]}}, "notes_on_the_results": {"notes": ["Through its 7 O, Bi shares edges with 3 Bi and 1 W, and corners with 1 W and 5 Te. Through its 6 O, W shares edges with 2 Bi, and corners with 2 Bi and 2 Te. Through its 3 O, Te shares corners with 5 Bi and 1 W.", "The strongest bonds, judged by their lengths, form layers, and the shortest contact between those is Bi–O at 2.75 Å.", "The formation energy is relative to rhombohedral Bi, bcc W, trigonal Te and O₂ molecules.", "The relaxed crystal is itself among the listed phases, one from the Materials Project, and the Materials Project or the COD lists a sample in its space group.", "No moments survive from a start with parallel spins.", "The band gap is indirect, from the zone-boundary point k = (1, 0, 0) to the zone-boundary point k = (0.5, 0.5, 0). The least direct gap lies at the zone-boundary point k = (0.5, 0.5, 0). Here k is in the reciprocal axes of the conventional cell.", "Its band edges weren't searched for again with spin–orbit coupling, so its gap with that may be too wide."]}, "run_times": {"relaxation_and_ground_state": ["r²SCAN+rVV10 single point, 2 runs (30 atoms): 20 s (24 k-points, spin-polarised) and 20 s (16 k-points) on 4 vCPUs.", "r²SCAN+rVV10 relaxation (30 atoms, 24 k-points, 10 steps): 44 s on 4 vCPUs (AMD EPYC 9R45).", "r²SCAN+rVV10 relaxation (30 atoms, 108 k-points, 2 steps): 16 s on 16 vCPUs (AMD EPYC).", "r²SCAN+rVV10 single point with band energies, 2 runs (30 atoms, 24 k-points): 25 s (bands at 12 k-points) and 37 s (bands at 44 k-points) on 4 vCPUs (Intel Xeon).", "r²SCAN+rVV10+SOC single point with band energies (30 atoms, 16 k-points, bands at 10 k-points): 96 s on 4 vCPUs (Intel Xeon Platinum 8488C).", "Together these used 20 vCPU-minutes."]}}